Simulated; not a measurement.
{"formula": "Ba4Ru3O10", "space_group": "Cmce", "property": "the elastic constants, and the bulk, shear and Young's moduli, in a hybrid", "method": {"name": "small strains in a hybrid, starting from the crystal as relaxed in r²SCAN0", "program": "dft", "run_in": "r²SCAN0", "in_general": "The crystal is strained slightly along each independent direction, in the hybrid that relaxed it and its own magnetic order. Each cell's atoms are relaxed on a coarse k-mesh, and r²SCAN's change of stress on a fine one corrects for that, except in a magnetic or correlated insulator, or where a strain nearly closes r²SCAN's gap. The moduli are Hill's means at 0 K. The DFT code relaxes the crystal and each strained cell's atoms, and gives the stresses. Our own scripts combine them and fit the constants."}, "caution": "Some of these results are doubtful; see the notes after them.", "structure": {"cell": {"a": 5.782, "b": 13.178, "c": 13.161}, "sites": [["Ba", "8f", 0, 0.0323, 0.3607], ["Ba", "8f", 0, 0.2392, 0.1108], ["Ru", "4a", 0, 0, 0], ["Ru", "8f", 0, 0.1276, 0.8503], ["O", "8e", 0.25, 0.3751, 0.25], ["O", "8f", 0, 0.0304, 0.1531], ["O", "8f", 0, 0.2314, 0.3527], ["O", "16g", 0.2261, 0.1108, 0.9638]], "relaxed_in": "r²SCAN0", "starting_structure": "a calculated one from the Materials Project"}, "values": {"bulk_modulus_in_GPa": null, "shear_modulus_in_GPa": null, "Young's_modulus_in_GPa": null}, "notes_on_the_results": {"notes": ["There are no reliable elastic constants in r²SCAN0. A strained cell lies 0.3 meV per atom lower than it would if its stress were linear in the strain, so the stresses give no reliable elastic constants. That can happen where a strain lets an open shell's orbitals or spins settle into another state, or where the crystal is near an instability.", "A linear fit to the stresses all the same gives, in GPa, C₁₁ = 182, C₁₂ = 78.1, C₁₃ = 71.6, C₂₂ = 181, C₂₃ = 75.1, C₃₃ = 144, C₄₄ = 51.2, C₅₅ = 43.3, C₆₆ = 33.6 (atoms relaxed under strains of about 1%, x along a and y in the plane of a and b). Hill's mean of those gives a bulk modulus of 106 GPa and a shear modulus of 43.9 GPa. These numbers may be far off, and don't count as results."]}, "run_times": {"this_calculation": ["r²SCAN0 relaxation in a fixed cell for the elastic constants, 7 runs (34 atoms, 12 k-points, spin-polarised): from 34 min (8 steps) to 5.8 h (18 steps) on 16 vCPUs, summing to 22 h."]}}